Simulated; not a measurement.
{"formula": "ZnMn2F6", "space_group": "P4_2/mnm", "property": "electronic permittivity and Born charges", "method": {"name": "HSE06 perturbation theory, with the ions held, on the structure from r²SCAN+U (U = 1.7 eV on Mn), in its magnetic order", "program": "dft", "known_error": "In our tests of HSE06 on 15 magnetic insulators, beside four in which it gave no value or didn't finish, the electronic permittivity was typically 6% from the measured one, and no crystal's mean error was much over 10%, except in two compounds of Eu, whose values were 20 and 51% too high."}, "notes": ["The indices and the reflectance, at normal incidence, hold well below the gap and above the vibrations, and the polarisability is by Clausius and Mossotti's relation. A single permittivity is a mean over directions, and the single index and the reflectance follow from the mean electronic permittivity. The principal indices are listed lowest first, and the birefringence is their spread.", "Tensors have x along a and y in the plane of a and b, and a Born tensor is that of the atom at its site's listed position, with a row for each direction of the field. An element's sites are numbered in the structure's order.", "The structure's stability wasn't tested in HSE06.", "The remaining notes are on the crystal's structure and ground state.", "In our tests on five chlorides and bromides, the gap in r²SCAN with a U was up to 1.5 eV too narrow. We have tested no fluoride, whose gap may be several eV too narrow.", "r²SCAN+U can choose the wrong magnetic order, or give one to a crystal that really has none."], "values": {"electronic_permittivity": 2.29, "refractive_index": 1.51, "principal_refractive_indices": [1.502, 1.502, 1.533], "birefringence": 0.031, "reflectance_below_the_gap": 0.042, "electronic_polarisability_Å3_per_formula_unit": 8.14, "electronic_permittivity_tensor": [[2.26, 0, 0], [0, 2.26, 0], [0, 0, 2.35]], "born_charges_e": [{"site": "Zn", "mean": 2.3, "tensor": [[2.24, 0.14, 0], [0.14, 2.24, 0], [0, 0, 2.43]]}, {"site": "Mn", "mean": 2.35, "tensor": [[2.27, 0.16, 0], [0.16, 2.27, 0], [0, 0, 2.51]]}, {"site": "F1", "mean": -1.16, "tensor": [[-1.13, -0.42, 0], [-0.42, -1.13, 0], [0, 0, -1.24]]}, {"site": "F2", "mean": -1.17, "tensor": [[-1.13, -0.41, -0.01], [-0.41, -1.13, -0.01], [0, 0, -1.24]]}]}, "structure": {"cell": {"a": 4.827, "c": 9.751}, "sites": [["Zn", "2a", 0, 0, 0], ["Mn", "4e", 0, 0, 0.3337], ["F", "4f", 0.2968, 0.2968, 0], ["F", "8j", 0.3077, 0.3077, 0.3392]], "relaxed_in": "r²SCAN+U (U = 1.7 eV on Mn)", "starting_structure": "a calculated one from the Alexandria database"}, "ground_state": {"method": "r²SCAN+U", "program": "dft", "energy_above_hull_meV_per_atom": 3, "magnetic_order": "antiferromagnetic"}, "run_times": {"this_property": ["HSE06 single point (18 atoms, 18 k-points, spin-polarised): 26 s on 16 vCPUs (Intel Xeon).", "HSE06 DFPT permittivity and Born charges with their ground state (18 atoms, 18 k-points, further k-points of its own for the field's response, spin-polarised): 3.6 min on 16 vCPUs (AMD EPYC).", "Together these used 65 vCPU-minutes."]}}